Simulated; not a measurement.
{"property": "capture of carriers at a defect's level", "host": "bixbyite In₂O₃", "formula": "In2O3", "space_group": "Ia-3", "defect": "C on a site of O next to Ti on a site of In", "symbol": "C_O–Ti_In", "level": "(+3/+2)", "lies_on": "site 2 of In's 2 kinds (6 O at a mean 2.19 Å in the crystal)", "method": "Every value is calculated by DFT, and not measured, in our plane-wave PAW DFT code. Each is under its method's name: the screened hybrid HSE06; DD-r²SCAN, which is r²SCAN with a share of 1/ε∞ = 0.232 of unscreened exact exchange; the middle-range hybrid HISS; or plain r²SCAN, whose gap is too narrow. The cell has 160 sites, on r²SCAN's lattice, with one mean-value k-point and smooth cutoffs centred on 510 eV (HSE06 and HISS) and 540 eV (DD-r²SCAN and r²SCAN). Each charge's start came from a search of many sites, shapes and spins in r²SCAN and HSE06, on an earlier build. HSE06 relaxed those starts. To find two states that a downhill path joins, one charge's structure is then given the other charge and relaxed. Each method relaxed both states at those spins, and followed each along the line through the minima, with closed shells kept unpolarised. Lower electronic states were searched for at both minima's structures, and not at the other points. The points take a looser SCF tolerance than the default, which moved a test's energy by under 0.2 meV. Where the carrier leaves its orbital on the defect, the difference of the two curves is extended as a straight line. Levels have Kumagai and Oba's correction (Phys. Rev. B 89, 195205), and count from that method's own band edges. The ions beyond the cell are added, as a second vibration that a point charge displaces, to the relaxation energies, Huang–Rhys factors, light, barriers and cross-sections. Cross-sections follow Alkauskas, Yan and Van de Walle (Phys. Rev. B 90, 075202), on each method's anharmonic curves. All take HSE06's electron–phonon coupling with the bands within 26 meV of the edge, uncorrected for the cell's charge, and a point charge's Sommerfeld factor at HSE06's harmonic mean mass. That analysis is by our own code. There is no spin–orbit coupling, dispersion term, vibrational entropy or narrowing of the gap by vibrations.", "lab_check": {"result": "This kind missed most of the marks that were set before it was compared with measurements. Only its levels passed. The figures are HSE06's, mostly for Si, Ge and GaN, and no gate oxide or silicon nitride was checked.", "levels": "Passed in HSE06 and DD-r²SCAN, and missed in the other two. 55 of 57 were found, and missed by 0.13 eV on average (10% of the gap), and by up to 0.67. DD-r²SCAN's missed by 0.13, HISS's by 0.18 and r²SCAN's by 0.28. Differences within a host missed by 0.14 eV, which is 90% of their mean size, though those over 0.2 eV had the right sign in 93% of pairs. The only three in oxides (Ga₂O₃ and ZnO) were all about 0.4 eV too shallow (34 to 71% of their depth). HSE06's gaps of GaN and AlN are 8% too narrow, and the other hybrids' 5 to 16% too wide. Oxides' gaps may be further off.", "relaxation_energies": "Missed. 20 were too large by 0.17 eV on average (53% of the measured mean), as an offset and not a factor, and the other hybrids' were larger still. In GaN about 0.07 eV of that comes from how the measured ones are defined. Changes within a host were good to 28%, and those over 0.1 eV had the right sign in 96% of pairs. Ten phonon energies were 37% too low, largely as they leave out the ions beyond the cell.", "light": "Missed. All 16 energies were too low, by 0.45 eV on average (17%; DD-r²SCAN's missed by 12% and HISS's by 11%) and by up to 1.3 in ZnO, though changes over 0.2 eV within a host all had the right sign. Ten widths in GaN were within 11% on average, but their order was unreliable.", "cross_sections": "Missed badly. 30 of 44 got a value. The 16 that release under three times their relaxation energy were off by a median factor of 10, and by up to 10⁵. The other 14 were off by a median factor of about 6,000, and by up to 10¹⁰ or more, nearly all too low, as were all 7 at attractive centres.", "barriers": "Missed. The cross-sections' own had a value for only 11, which missed by 0.02 eV on average, or as much as their size. Of the 16 classical barriers on the curves, 8 were under 0.1 eV, and the rest were 0.12 to 2.3 eV. So a high barrier or a small cross-section here doesn't show that the real capture is slow."}, "known_error": "A random sample, of 69 levels of 25 defects, was repeated in HSE06 in a cell about twice as large, at one k-point. In gaps over 2 eV the levels moved by 0.3% of the gap on average, the relaxation energies by 1.5% of their mean and the barriers by 5% of theirs. In narrower gaps those were 1.3%, 7% and 27%, the last mostly in a few cases. Cross-sections typically moved under twofold, but at worst by over 10⁵ (in Ge). By the later, fuller set of those repeats, about one in nine distances between the minima, and one in seven Huang–Rhys factors, moved by 10% or more. Searching 26 crossings in all coordinates changed their barriers by about 20% of their mean, and lowered 5 by over 0.1 eV. In a small cell, VASP's HSE06 repeated 172 sums of the two relaxation energies to 0.3% of their mean in the wider gaps, and to 0.5% in the narrower. In one more it ended in another electronic state, and was 55% higher. A barrier that rests on an extended curve is rough. Searching 61 defects again, with three times the random moves, found a lower state at 7 of their 183 stable charges (4%).", "definitions": "Q is the mass-weighted distance along the straight line from the higher charge's minimum (x = 0) to the lower's (x = 1). A charge's relaxation energy is its energy at the other's structure above its own minimum. Its phonon energy is from the cell's curvature along Q about that minimum, and its Huang–Rhys factor counts the phonons in its relaxation. A barrier on the curves is the least classical energy at which the two states meet, with the carrier at its band's edge. Tunnelling or a crossing off the line can make a real activation energy far lower, and a repulsive centre's field adds to it. Marcus's is (released − λ)²/4λ, for the mean relaxation energy λ, where the two are within twofold. A capture is inverted if it releases more than the final charge's relaxation energy. Light's energies are vertical ones, between the level and that band's edge. They're given where they lie in the gap and both charges keep the carrier on the defect, and don't show that it glows. A width is at half height, for a Gaussian. It takes one vibration along the line for all those in the cell, and so is narrower than they would give wherever soft and stiff ones both take part. A cross-section is for direct capture by many phonons alone, into one final structure, and is the coefficient over √(3kT/m), with the density-of-states mass. It leaves out capture through excited or hydrogen-like states, other vibrations, Auger capture and light, so a real one can be far larger. The carrier is taken to be in its band, though many oxides trap holes by themselves. A host's atom between the sites, with an empty site beside it, has sometimes just swung aside by about 1 Å, with its bonds whole. A small v is a vacancy.", "notes_with_values_in_HSE06_unless_they_name_another_method": ["In this host HSE06 traps a hole with no defect, about 0.12 eV from its band's edge. So a defect binds one only by as much as its level is deeper than that.", "Some of these results are doubtful; see the notes after them."], "band_gap_eV": {"HSE06": 2.6, "DD-r²SCAN": 3.52, "HISS": 3.55, "r²SCAN": 1.67}, "level_above_valence_band_eV": {"HSE06": 1.78, "DD-r²SCAN": 2.18, "HISS": 2.31, "r²SCAN": 0.93}, "distance_between_the_minima_u½Å": {"HSE06": 3.7, "DD-r²SCAN": 3.69, "HISS": 3.79, "r²SCAN": 3.49}, "longest_move_of_an_atom_Å": {"HSE06": 0.41, "DD-r²SCAN": 0.41, "HISS": 0.43, "r²SCAN": 0.37}, "part_of_each_relaxation_energy_from_ions_beyond_the_cell_eV": 0.22, "states": [{"charge": 3, "net_spin_μB": 0, "structure_in_HSE06": "One C lies 0.91 Å from a 4-fold site of O, with 1 O at 1.26 Å, 1 Ti at 2.03 Å and 1 In at 2.34 Å. One Ti lies 0.43 Å from a 6-fold site of In, with 5 O at 1.93 to 2.04 Å and 1 C at 2.03 Å. Those two atoms are 2.03 Å apart. Of the host's other atoms, these have drawn apart: In–O from 2.18 to 2.90 Å and In–O from 2.23 to 3.14 Å.", "relaxation_energy_eV": {"HSE06": 1.12, "DD-r²SCAN": 1.18, "HISS": 1.27, "r²SCAN": 0.94}, "phonon_energy_meV": {"HSE06": 25, "DD-r²SCAN": 26, "HISS": 27, "r²SCAN": 25}, "Huang_Rhys_factor": {"HSE06": 39.0, "DD-r²SCAN": 40.0, "HISS": 43.0, "r²SCAN": 32.0}}, {"charge": 2, "net_spin_μB": 1, "structure_in_HSE06": "One C lies 0.75 Å from a 4-fold site of O, with 1 O at 1.36 Å, 1 Ti at 1.99 Å and 2 In at 2.40 to 2.46 Å. One Ti lies 0.30 Å from a 6-fold site of In, with 5 O at 1.97 to 2.07 Å and 1 C at 1.99 Å. Those two atoms are 1.99 Å apart. Of the host's other atoms, these have drawn apart: In–O from 2.23 to 3.11 Å.", "relaxation_is_a_rough_one_from_an_extended_curve_in": "HSE06, DD-r²SCAN and r²SCAN", "relaxation_energy_eV": {"HSE06": 1.17, "DD-r²SCAN": 1.23, "HISS": 1.27, "r²SCAN": 1.0}, "phonon_energy_meV": {"HSE06": 26, "DD-r²SCAN": 26, "HISS": 26, "r²SCAN": 26}, "Huang_Rhys_factor": {"HSE06": 39.0, "DD-r²SCAN": 41.0, "HISS": 43.0, "r²SCAN": 33.0}}], "electron_capture": {"reaction": "C_O–Ti_In(+3) + e⁻ → C_O–Ti_In(+2)", "centre": "attractive", "energy_released_eV": {"HSE06": 0.83, "DD-r²SCAN": 1.34, "HISS": 1.24, "r²SCAN": 0.74}, "barrier_rests_on_an_extended_curve_in": "HSE06, DD-r²SCAN and r²SCAN", "barrier_on_the_curves_eV": {"HSE06": 0.03, "DD-r²SCAN": 0.0, "HISS": 0.0, "r²SCAN": 0.02}, "Marcus's_barrier_eV": {"HSE06": 0.02, "DD-r²SCAN": 0.0, "HISS": 0.0, "r²SCAN": 0.01}, "absorbed_light_that_frees_the_carrier_eV": {"HSE06": 1.95, "DD-r²SCAN": 2.52, "HISS": 2.51}, "doubts_on_the_cross_section": "The coupling along the line is very weak, as it is where symmetry forbids it, so other vibrations, or a band just past the edge, may carry the capture. An attractive centre often captures much faster through its hydrogen-like states.", "direct_multiphonon_cross_section_at_300_K_cm²": {"HSE06": 8e-16, "DD-r²SCAN": 2.3e-15, "HISS": 2.6e-15, "r²SCAN": 1.1e-15}, "its_range_among_the_hybrids_in_decades": 0.5, "in_HSE06": {"coupling_eV_per_u½Å": 0.0026, "coupling_taken_at": "C_O–Ti_In(+2)", "Sommerfeld_factor_at_300_K": 22.0, "coefficient_at_300_K_cm³_per_s": 2e-08, "cross_section_cm²": {"150 K": 1.3e-15, "450 K": 5.7e-16}, "its_activation_energy_near_300_K_eV": -0.02}}, "hole_capture": {"reaction": "C_O–Ti_In(+2) + h⁺ → C_O–Ti_In(+3)", "centre": "repulsive", "energy_released_eV": {"HSE06": 1.78, "DD-r²SCAN": 2.18, "HISS": 2.31, "r²SCAN": 0.93}, "barrier_on_the_curves_eV": {"r²SCAN": 0.0}, "Marcus's_barrier_eV": {"HSE06": 0.09, "DD-r²SCAN": 0.2, "HISS": 0.21, "r²SCAN": 0.0}, "emitted_light_eV": {"HSE06": 0.65, "DD-r²SCAN": 1.0, "HISS": 1.03}, "its_width_at_0_K_eV": {"HSE06": 0.42, "DD-r²SCAN": 0.43, "HISS": 0.45}, "doubts_on_the_cross_section": "A point charge overstates the repulsion of so heavy or weakly screened a carrier.", "direct_multiphonon_cross_section_at_300_K_cm²": {"HSE06": "under 1e-24", "DD-r²SCAN": "under 1e-24", "HISS": "under 1e-24"}, "in_HSE06": {"coupling_eV_per_u½Å": 0.0053, "coupling_taken_at": "C_O–Ti_In(+2)", "Sommerfeld_factor_at_300_K": 2.3e-10}}, "agreement_between_methods": {"the_level_lies": {"in the gap's upper half": "HSE06, DD-r²SCAN, HISS and r²SCAN"}, "the_lower_barrier_on_the_curves_is": {"the electron's": "HSE06, DD-r²SCAN and HISS", "neither, within 0.05 eV or both too high": "r²SCAN"}, "the_electron's_capture_is": {"not inverted": "HSE06, HISS and r²SCAN", "inverted": "DD-r²SCAN"}, "the_hole's_capture_is": {"inverted": "HSE06, DD-r²SCAN and HISS", "not inverted": "r²SCAN"}, "range_of_λ_among_the_hybrids_as_percent_of_its_mean": 10}, "atoms_in_HSE06": {"orbital_that_takes_the_carrier": "By Löwdin's projections at x = 0.5 and one k-point, which can make like atoms differ, it has 47% on C1 (mostly p), 17% on O1 (mostly p), 8% on Ti1 (mostly d) and 6% on In2 (mostly p), and 1% on the half of the atoms that is furthest from the defect.", "bonds_and_near_distances_that_change_most_Å_from_+3_to_+2": ["In2–C1 3.052 → 2.457", "C1–O1 1.257 → 1.364", "In2–O8 2.102 → 2.192", "In4–O6 2.256 → 2.181", "In3–O7 2.330 → 2.261", "In1–C1 2.342 → 2.404"], "columns": "atom | place at x = 0, in Å from the defect's middle | move to x = 1, in Å | moments at x = 0 and 1, in μB | Bader charges likewise", "nearest_atoms": ["C1 | -0.05 -0.36 0.95 | -0.34 0.20 0.12 | 0.00 0.45 | 0.25 -0.29", "Ti1 | 0.05 0.36 -0.95 | -0.02 -0.02 0.14 | 0.00 0.04 | 2.21 2.20", "O1 | 0.68 0.67 0.97 | -0.14 0.18 0.09 | 0.00 0.19 | -1.26 -1.23", "O2 | -1.15 1.84 -1.24 | -0.01 0.00 -0.04 | 0.00 0.01 | -1.31 -1.32", "O3 | 1.31 -1.09 -1.31 | 0.01 0.01 0.02 | 0.00 0.01 | -1.29 -1.31", "O4 | -1.34 -0.79 -1.70 | 0.01 -0.01 0.02 | 0.00 0.00 | -1.31 -1.31", "O5 | 1.51 1.57 -1.62 | -0.01 0.00 0.04 | 0.00 0.00 | -1.31 -1.32", "In1 | 0.12 -2.16 2.43 | 0.00 0.06 -0.04 | 0.00 0.07 | 1.90 1.89", "In2 | -2.60 0.14 2.55 | 0.17 -0.05 -0.13 | 0.00 0.07 | 1.93 1.90", "O6 | -1.31 1.62 3.32 | -0.02 0.01 0.08 | 0.00 0.01 | -1.30 -1.30", "O7 | -3.42 -1.10 0.98 | -0.08 -0.05 -0.04 | 0.00 0.02 | -1.29 -1.30", "O8 | -4.08 -0.74 3.75 | 0.08 0.03 -0.04 | 0.00 0.00 | -1.30 -1.31", "In3 | -4.97 -2.17 2.36 | 0.01 0.03 0.00 | 0.00 0.00 | 1.98 1.98", "In4 | -2.14 2.96 4.94 | 0.01 -0.01 0.00 | 0.00 0.00 | 1.97 1.98"]}, "curves_in_HSE06": {"columns": "x | Q in u½Å | the cell's energy in eV above its own minimum, of C_O–Ti_In(+3) | of C_O–Ti_In(+2). Brackets mark a point that the curve leaves out, as one charge's electrons are changing their state there or before it, and a dash one that wasn't obtained.", "points": ["-1.50 | -5.56 | 2.562 | (3.277)", "-1.10 | -4.08 | 1.398 | (2.135)", "-0.73 | -2.71 | 0.609 | (1.348)", "-0.37 | -1.38 | 0.154 | (0.897)", "0.00 | 0.00 | 0.000 | (0.742)", "0.25 | 0.92 | 0.064 | 0.545", "0.50 | 1.85 | 0.244 | 0.251", "0.75 | 2.77 | 0.526 | 0.065", "1.00 | 3.70 | 0.899 | 0.000", "1.37 | 5.06 | 1.643 | 0.181", "1.65 | 6.11 | 2.483 | 0.669", "1.89 | 6.97 | 3.524 | 1.471", "2.10 | 7.76 | 4.898 | 2.675"]}, "host_crystal": {"primitive_cell_Å": ["5.0785 5.0785 5.0785", "5.0785 -5.0785 -5.0785", "-5.0785 5.0785 -5.0785"], "supercell_matrix": [[-1, 1, 0], [-1, -1, -2], [-1, -2, -1]], "nearest_image_Å": 14.4, "means_over_directions_in_r²SCAN": {"optical_permittivity": 4.31, "static_permittivity": 10.5, "mean_longitudinal_optical_phonon_meV": 70}, "masses_of_one_band_and_valley_in_HSE06": {"electron": {"density_of_states": 0.22, "harmonic_mean": 0.22}, "hole": {"density_of_states": 5.0, "harmonic_mean": 4.4}}}, "notes_on_the_results": {"notes_with_values_in_HSE06_unless_they_name_another_method": ["This C_O–Ti_In(+3) lies 0.16 eV above the lowest that was found at that charge, and so is metastable. The level between the two charges' lowest states is at 1.94 eV from the valence band's edge.", "C_O–Ti_In(+3) is never the lowest charge (a negative U), by at least 0.07 eV: +5 and +2 are equal at 2.01 eV from the valence band's edge, though their lowest states and its own aren't all on one kind of site.", "At the other charge's structure C_O–Ti_In(+3) has a lower electronic state than the one whose values are given: by 0.13 eV in DD-r²SCAN (net spin 0 μB), 0.07 eV in HISS (net spin 0 μB) and 0.08 eV in r²SCAN (net spin 0 μB).", "In the search for starts this pair at +3 lay above its separated parts at every Fermi level, so there it isn't bound, and would last only while they can't move."]}, "run_times": ["HSE06 relaxation and search for lower electronic states in our DFT code, 4 runs (160 atoms): 29 to 55 s each on one H100.", "HSE06 in our DFT code: both charges' relaxations, the points of both curves, and the searches for lower electronic states (160 atoms): 280 s on one H100.", "HSE06 relaxation of the perfect supercell, and band edges in the primitive cell, in our DFT code (160 atoms): 18 s on one H200.", "HSE06 electron–phonon couplings with the band edges in our DFT code (160 atoms): 155 s on one H100.", "DD-r²SCAN in our DFT code: both charges' relaxations, the points of both curves, and the searches for lower electronic states (160 atoms): 330 s on one H100.", "DD-r²SCAN relaxation of the perfect supercell, and band edges in the primitive cell, in our DFT code (160 atoms): 17 s on one H100.", "HISS in our DFT code: both charges' relaxations, the points of both curves, and the searches for lower electronic states (160 atoms): 375 s on one H100.", "HISS relaxation of the perfect supercell, and band edges in the primitive cell, in our DFT code (160 atoms): 38 s on one H200.", "r²SCAN in our DFT code: both charges' relaxations, the points of both curves, and the searches for lower electronic states (160 atoms): 1,385 s on 32 vCPUs (Intel Xeon 6975P-C).", "r²SCAN relaxation of the perfect supercell, and band edges in the primitive cell, in our DFT code (160 atoms): 28 s on 32 vCPUs (AMD EPYC)."]}